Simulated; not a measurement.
{"formula": "CeAl2CmO6", "space_group": "Imm2", "property": "band gap", "method": {"name": "HSE06, without phonons or spin–orbit coupling", "program": "dft", "known_error": "We have no test on such magnets, and in our tests on four magnetic dioxides of actinides HSE06 missed the measured gap by 0.3 eV on average."}, "notes": ["The least direct gap is taken within one spin.", "Spin–orbit coupling, which is left out, splits a partly filled f shell, and may change this gap markedly.", "The remaining notes are on the crystal's structure and ground state.", "Nearly all the compounds of Cm from which the hull is built are copies of like elements' compounds, so a missing competing phase is likelier than usual.", "An order of f orbitals can distort a crystal far more here than it really does.", "r²SCAN+U can choose the wrong magnetic order, or give one to a crystal that really has none."], "values": {"band_gap_eV": 3.43, "gap_type": "between opposite spins", "valence_top_at": "Γ", "conduction_bottom_at": "Γ", "least_direct_gap_eV": 3.88, "least_direct_gap_at": "Γ", "band_gap_with_spin_orbit_eV": null, "sizes_of_the_largest_moments_within_atomic_spheres_μB": {"Cm": 6.48, "Ce": 0.94}}, "structure": {"cell": {"a": 5.317, "b": 7.512, "c": 5.343}, "sites": [["Ce", "2a", 0, 0, 0], ["Al", "4d", 0, 0.2501, 0.4987], ["Cm", "2b", 0, 0.5, 0.992], ["O", "2a", 0, 0, 0.5535], ["O", "2b", 0, 0.5, 0.4375], ["O", "8e", 0.2472, 0.2807, 0.7522]], "relaxed_in": "r²SCAN+U (U = 1 eV on Ce)", "starting_structure": "a guess, made by putting other elements into another crystal's structure, with its cell estimated from like compounds, by learned potentials and a fit to DFT's volumes"}, "ground_state": {"method": "r²SCAN+U", "program": "dft", "energy_above_hull_meV_per_atom": 2, "band_gap_eV": 1.94, "band_gap_with_spin_orbit_eV": 1.86, "magnetic_order": "ferrimagnetic"}, "notes_on_the_results": {"notes": ["The valence top is in the minority spin, and the conduction bottom in the other.", "HSE06 with spin–orbit coupling isn't set up here for magnets. The change that the coupling makes in r²SCAN+U would leave a gap of 3.35 eV, but what it does to this partly filled shell there needn't hold in HSE06.", "The remaining notes are on the crystal's structure and ground state.", "The crystal's relaxation began in space group Cm with 10 atoms in the primitive cell, and ended within 0.03 Å of the higher symmetry of space group Imm2."]}, "run_times": {"this_property": ["HSE06 single point with band energies (10 atoms, 4×4×4 k-mesh, bands at 3 k-points, spin-polarised): 67 s on 16 vCPUs (AMD EPYC)."]}}